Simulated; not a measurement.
{"formula": "BaPtSi3", "space_group": "I4mm", "property": "Bader charges", "method": {"name": "r²SCAN, with Bader's analysis of the density", "program": "our DFT code", "known_error": "In our tests on over 100 crystals, our DFT code's and VASP's mean charges of an element differed by 0.01 e in the median, and by about 0.3 e at most, in perchlorates, where our DFT code's match a calculation with all the electrons."}, "notes": ["Sites are numbered by element in the order of the structure's list, and are given only where an element's atoms differ by 0.05 e or more.", "A Bader charge is not an oxidation state: in a salt it's usually smaller, and in an alloy it also counts how the atoms share the space.", "Our own script averages the atoms' charges, and gives any maximum of the density on a bond between two like atoms of a non-metal or metalloid to those atoms.", "Electrons between the atoms, as in an electride, count as an atom's unless the density has a maximum there.", "The values leave out spin–orbit coupling."], "values": {"mean_charges_e": {"Ba": 1.23, "Pt": -1.56, "Si": 0.11}, "charges_of_unlike_sites_e": {"Si1": -0.24, "Si2": 0.29}, "mean_basin_volumes_Å3": {"Ba": 22.8, "Pt": 24.8, "Si": 17.0}}, "structure": {"cell": {"a": 4.424, "c": 10.08}, "sites": [["Ba", "2a", 0, 0, 0], ["Pt", "2a", 0, 0, 0.3513], ["Si", "2a", 0, 0, 0.6074], ["Si", "4b", 0, 0.5, 0.2444]], "relaxed_in": "r²SCAN", "starting_structure": "a calculated one from the Materials Project"}, "ground_state": {"method": "r²SCAN", "program": "our DFT code", "energy_above_hull_meV_per_atom": 14, "magnetic_order": "none"}, "run_times": {"this_property": ["Our DFT code, r²SCAN single point with Bader charges (5 atoms, 864 k-points): 23 s on 4 vCPUs (AMD EPYC)."]}}